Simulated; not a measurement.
{"material": "GeBi₂Te₄ on phosphorene", "family": "stacked monolayers of unlike semiconductors", "design": {"first": "phosphorene", "second": "GeBi2Te4"}, "what": "The band offsets of one monolayer on another. The barrier for an electron is the second sheet's conduction edge less the first's, and for a hole the first's valence edge less the second's. Where a sheet's two faces are of different elements, the one named last faces the other sheet. A polar sheet's free structure may be given either way up. No sheet's stability was tested. Structures are Cartesian, in Å.", "method": "The programs are VASP 6.6.1 (our patched build r9) and our DFT code, both without spin polarisation. Each free sheet is relaxed in r²SCAN+rVV10 in VASP, within its structure type, after a rough relaxation in PBEsol. Its band edges against the vacuum are from HSE06 in VASP, plus a shift by spin–orbit coupling. Its r²SCAN edges, which are given for comparison, are also VASP's, without the coupling. For phosphorene, the spin–orbit shift is from r²SCAN in VASP. For GeBi₂Te₄, the spin–orbit shift is the difference between HSE06's bands with and without the coupling, in our DFT code. That sheet's bands are then interpolated onto a finer k-mesh, with the help of r²SCAN's bands with the coupling, also from our DFT code. A slightly strained common cell gives the spacing, the binding and the dipole that joining makes, which is added to the offsets. The stack is relaxed in r²SCAN+rVV10 in VASP, with no dipole correction, and then in our DFT code, with a dipole correction, to forces of 0.03 eV/Å. Its binding and dipole are from single points in r²SCAN+rVV10 in our DFT code, with a dipole correction and without spin–orbit coupling. The common cell stands for a twisted or incommensurate stack, on which the spacing and binding depend. The sheets' mixing of states and screening of each other are left out, as are excitons, and an alloy is one ordered cell. The check against measurements used only VASP, with spin–orbit shifts from r²SCAN, so the steps in our DFT code are untested against measurement.", "check_against_measurements": {"summary": "No barrier for electrons was scored against a measurement in this family. Five between dichalcogenides of Mo, W or Pt were missed by 0.07 eV on average (Baranowski 2017, Li 2021, Catanzaro 2023, Zhao 2024, Zhang 2025). The one that was found for another sheet, from MoS₂ into BN, is converted from two measurements for holes that disagree (Xing 2020, Huberich 2026), and the calculation is 1.3 eV under their mean. The barrier for holes failed its check, mostly through doubtful measurements that it missed by up to 2.8 eV, as from WSe₂ into SnS₂ (Zribi 2019). It was 0.4 to 0.5 eV too small into BN from three dichalcogenides (Ulstrup 2019, Sushko 2020, Magorrian 2022), and 0.4 too large from MoSe₂ into PbI₂ (Xiao 2020). From WS₂ into GaS it is 0.97 eV, against 0.58 for stoichiometric GaS and 0.92 for a sulphur-poor film (Lu 2021). The least change below is a guess from those misses. No binding energy was checked.", "properties": {"barrier for electrons": {"bar": "unchecked", "least_change_taken_as_resolved": "0.6 eV"}}, "failed": {"barrier for holes": "an error in a change of 1.12 eV, against a bar of 0.35 and 1.07 for predicting no change, mostly through three doubtful measurements among nine"}}, "caution": "Some of these results are doubtful; see the notes after them.", "first": {"name": "phosphorene", "formula": "P", "structure_type": "puckered, like black phosphorus", "edges_against_the_facing_vacuum_eV": {"r2SCAN": {"valence": -5.189, "conduction": -4.121}, "HSE06": {"valence": -5.442, "conduction": -3.887}, "HSE06_with_spin_orbit_shift": {"valence": -5.441, "conduction": -3.887}}, "edges_in_this_cell's_zone": ["0.09 Å⁻¹ from Γ", "Γ"], "gap_eV": 1.554, "least_direct_gap_eV": 1.555, "vacuum_rise_from_far_to_facing_side_eV": 0.0, "before_relaxing": {"symbols": ["P", "P", "P", "P"], "cell": [[3.2956, 0.0, 0.0], [0.0, 4.5368, 0.0], [0.0, 0.0, 16.0972]], "positions": [[0.0, 0.362944, 9.0972], [1.6478, 1.905456, 9.0972], [1.6478, 2.631344, 7.0], [0.0, -0.362944, 7.0]]}, "relaxed": {"symbols": ["P", "P", "P", "P"], "cell": [[3.280529, 0.0, 0.0], [0.0, 4.582374, 0.0], [0.0, 0.0, 16.082284]], "positions": [[0.0, 0.414175, 9.082284], [1.640265, 1.877012, 9.082284], [1.640265, 2.705361, 7.0], [0.0, 4.168199, 7.0]]}}, "second": {"name": "GeBi2Te4", "formula": "GeBi2Te4", "structure_type": "seven planes, like GeBi₂Te₄", "edges_against_the_facing_vacuum_eV": {"r2SCAN": {"valence": -5.325, "conduction": -4.1}, "HSE06": {"valence": -5.469, "conduction": -4.064}, "HSE06_with_spin_orbit_shift": {"valence": -5.32, "conduction": -4.788}}, "edges_in_this_cell's_zone": ["0.39 Å⁻¹ from Γ", "Γ"], "gap_eV": 0.532, "least_direct_gap_eV": 0.641, "vacuum_rise_from_far_to_facing_side_eV": -0.0, "before_relaxing": {"symbols": ["Ge", "Te", "Te", "Bi", "Bi", "Te", "Te"], "cell": [[4.359044, 0.0, 0.0], [-2.179522, 3.775043, 0.0], [0.0, 0.0, 25.003277]], "positions": [[0.0, -0.0, 12.501639], [0.0, 2.516695, 10.839221], [2.179522, 1.258348, 14.164056], [2.179522, 1.258348, 8.738239], [0.0, 2.516695, 16.265038], [0.0, -0.0, 7.0], [0.0, -0.0, 18.003277]]}, "relaxed": {"symbols": ["Ge", "Te", "Te", "Bi", "Bi", "Te", "Te"], "cell": [[4.322099, 0.0, 0.0], [-2.161049, 3.743047, 0.0], [0.0, 0.0, 25.002492]], "positions": [[0.0, 0.0, 12.501247], [0.0, 2.495365, 10.846058], [2.161049, 1.247682, 14.156435], [2.161049, 1.247682, 8.742916], [-0.0, 2.495365, 16.259577], [0.0, 0.0, 7.000001], [0.0, 0.0, 18.002493]]}}, "alignment": "type I, with both carriers lowest in GeBi₂Te₄", "barriers_from_first_into_second_eV": {"electron": -0.97, "hole": -0.052}, "stack": {"principal_strains": [[0.0125, -0.0271], [0.0295, -0.012]], "spacing_A": 3.468, "rigid_binding_meV_per_A2": 16.98, "rise_of_second_sheet_by_the_dipole_eV": -0.069, "before_relaxing": {"symbols": ["P", "P", "P", "P", "P", "P", "P", "P", "P", "P", "P", "P", "P", "P", "P", "P", "P", "P", "P", "P", "P", "P", "P", "P", "P", "P", "P", "P", "P", "P", "P", "P", "P", "P", "P", "P", "P", "P", "P", "P", "Ge", "Te", "Te", "Bi", "Bi", "Te", "Te", "Ge", "Te", "Te", "Bi", "Bi", "Te", "Te", "Ge", "Te", "Te", "Bi", "Bi", "Te", "Te", "Ge", "Te", "Te", "Bi", "Bi", "Te", "Te", "Ge", "Te", "Te", "Bi", "Bi", "Te", "Te", "Ge", "Te", "Te", "Bi", "Bi", "Te", "Te", "Ge", "Te", "Te", "Bi", "Bi", "Te", "Te", "Ge", "Te", "Te", "Bi", "Bi", "Te", "Te", "Ge", "Te", "Te", "Bi", "Bi", "Te", "Te"], "cell": [[11.353498, 0.0, 0.0], [2.089322, 13.043078, 0.0], [0.0, 0.0, 30.585776]], "positions": [[9.155041, 2.372837, 9.082284], [7.00791, 2.844394, 9.082284], [6.316667, 2.372838, 7.0], [6.022371, 0.235778, 7.0], [7.420449, 12.8073, 9.082284], [3.183996, 0.235778, 9.082284], [4.582075, 12.807301, 7.0], [4.287779, 10.67024, 7.0], [11.126119, 7.590069, 9.082284], [8.978989, 8.061625, 9.082284], [8.287745, 7.59007, 7.0], [7.99345, 5.453009, 7.0], [7.302206, 4.981453, 9.082284], [5.155075, 5.45301, 9.082284], [4.463832, 4.981454, 7.0], [4.169536, 2.844394, 7.0], [3.478292, 2.372837, 9.082284], [1.331161, 2.844394, 9.082284], [0.639918, 2.372838, 7.0], [0.345622, 0.235778, 7.0], [13.097198, 12.8073, 9.082284], [8.860746, 0.235778, 9.082284], [10.258824, 12.807301, 7.0], [9.964528, 10.67024, 7.0], [9.273284, 10.198684, 9.082284], [7.126153, 10.670241, 9.082284], [6.43491, 10.198685, 7.0], [6.140614, 8.061625, 7.0], [5.44937, 7.590069, 9.082284], [3.302239, 8.061625, 9.082284], [2.610996, 7.59007, 7.0], [2.316701, 5.453009, 7.0], [1.625456, 4.981453, 9.082284], [10.831824, 5.45301, 9.082284], [10.140581, 4.981454, 7.0], [9.846285, 2.844394, 7.0], [3.596535, 10.198684, 9.082284], [12.802902, 10.670241, 9.082284], [12.111659, 10.198685, 7.0], [11.817364, 8.061625, 7.0], [9.736174, 11.763847, 18.08453], [10.610762, 9.348462, 19.739719], [8.165145, 9.83154, 16.429342], [8.165145, 9.83154, 21.842861], [10.610762, 9.348462, 14.3262], [9.736174, 11.763847, 23.585776], [9.736174, 11.763847, 12.583284], [5.719527, 10.314616, 18.08453], [6.594116, 7.899231, 19.739719], [4.148499, 8.382309, 16.429342], [4.148499, 8.382309, 21.842861], [6.594116, 7.899231, 14.3262], [5.719527, 10.314616, 23.585776], [5.719527, 10.314616, 12.583284], [9.039733, 7.416154, 18.08453], [9.914322, 5.000769, 19.739719], [7.468705, 5.483847, 16.429342], [7.468705, 5.483847, 21.842861], [9.914322, 5.000769, 14.3262], [9.039733, 7.416154, 23.585776], [9.039733, 7.416154, 12.583284], [1.702881, 8.865385, 18.08453], [2.57747, 6.45, 19.739719], [11.485351, 6.933078, 16.429342], [11.485351, 6.933078, 21.842861], [2.57747, 6.45, 14.3262], [1.702881, 8.865385, 23.585776], [1.702881, 8.865385, 12.583284], [5.023087, 5.966923, 18.08453], [5.897676, 3.551538, 19.739719], [3.452058, 4.034616, 16.429342], [3.452058, 4.034616, 21.842861], [5.897676, 3.551538, 14.3262], [5.023087, 5.966923, 23.585776], [5.023087, 5.966923, 12.583284], [8.343293, 3.068462, 18.08453], [9.217881, 0.653077, 19.739719], [6.772264, 1.136154, 16.429342], [6.772264, 1.136154, 21.842861], [9.217881, 0.653077, 14.3262], [8.343293, 3.068462, 23.585776], [8.343293, 3.068462, 12.583284], [1.006441, 4.517693, 18.08453], [1.881029, 2.102308, 19.739719], [10.78891, 2.585385, 16.429342], [10.78891, 2.585385, 21.842861], [1.881029, 2.102308, 14.3262], [1.006441, 4.517693, 23.585776], [1.006441, 4.517693, 12.583284], [4.326646, 1.619231, 18.08453], [7.290557, 12.246924, 19.739719], [4.844939, 12.730001, 16.429342], [4.844939, 12.730001, 21.842861], [7.290557, 12.246924, 14.3262], [4.326646, 1.619231, 23.585776], [4.326646, 1.619231, 12.583284], [0.31, 0.17, 18.08453], [3.27391, 10.797693, 19.739719], [12.181791, 11.28077, 16.429342], [12.181791, 11.28077, 21.842861], [3.27391, 10.797693, 14.3262], [0.31, 0.17, 23.585776], [0.31, 0.17, 12.583284]]}, "relaxed": {"symbols": ["P", "P", "P", "P", "P", "P", "P", "P", "P", "P", "P", "P", "P", "P", "P", "P", "P", "P", "P", "P", "P", "P", "P", "P", "P", "P", "P", "P", "P", "P", "P", "P", "P", "P", "P", "P", "P", "P", "P", "P", "Ge", "Te", "Te", "Bi", "Bi", "Te", "Te", "Ge", "Te", "Te", "Bi", "Bi", "Te", "Te", "Ge", "Te", "Te", "Bi", "Bi", "Te", "Te", "Ge", "Te", "Te", "Bi", "Bi", "Te", "Te", "Ge", "Te", "Te", "Bi", "Bi", "Te", "Te", "Ge", "Te", "Te", "Bi", "Bi", "Te", "Te", "Ge", "Te", "Te", "Bi", "Bi", "Te", "Te", "Ge", "Te", "Te", "Bi", "Bi", "Te", "Te", "Ge", "Te", "Te", "Bi", "Bi", "Te", "Te"], "cell": [[11.353498, 0.0, 0.0], [2.089322, 13.043078, 0.0], [0.0, 0.0, 30.590875]], "positions": [[9.11099, 2.387807, 9.135246], [6.959114, 2.8237, 9.165122], [6.257951, 2.378482, 7.066999], [5.966129, 0.219004, 7.080834], [7.369054, 12.812578, 9.182093], [3.132479, 0.227261, 9.191793], [4.537277, 12.814388, 7.086763], [4.23338, 10.657104, 7.091047], [11.057043, 7.596422, 9.171371], [8.910832, 8.0393, 9.119915], [8.218677, 7.587466, 7.027264], [7.940103, 5.425957, 7.074239], [7.23542, 4.991692, 9.174316], [5.087336, 5.421794, 9.125705], [4.402483, 4.984273, 7.021361], [4.117075, 2.821143, 7.053218], [3.422902, 2.396054, 9.159805], [1.276965, 2.828042, 9.163754], [0.590036, 2.388991, 7.05737], [0.311245, 0.226203, 7.026224], [13.049469, 12.827864, 9.11859], [8.818965, 0.225593, 9.155288], [10.194949, 12.817766, 7.067777], [9.923001, 10.656789, 7.056369], [9.219315, 10.197271, 9.14371], [7.080208, 10.64857, 9.150585], [6.368488, 10.201221, 7.060472], [6.079102, 8.041178, 7.068234], [5.394981, 7.586994, 9.170177], [3.251118, 8.035334, 9.172975], [2.553962, 7.600568, 7.070073], [2.261849, 5.439169, 7.039525], [1.579004, 4.995004, 9.14466], [10.781756, 5.429653, 9.170633], [10.083178, 4.995184, 7.069595], [9.801855, 2.832832, 7.037411], [3.538686, 10.20315, 9.190678], [12.748442, 10.666495, 9.174615], [12.061031, 10.205407, 7.077762], [11.769852, 8.046714, 7.07925], [9.774886, 11.7731, 18.081856], [10.640575, 9.376664, 19.732774], [8.20954, 9.811821, 16.440147], [8.17232, 9.908712, 21.821495], [10.66478, 9.279956, 14.333265], [9.740671, 11.865129, 23.539644], [9.804091, 11.677231, 12.605709], [5.763729, 10.313602, 18.085239], [6.622809, 7.929344, 19.733171], [4.189383, 8.357734, 16.43846], [4.158962, 8.455222, 21.818448], [6.645275, 7.838539, 14.36419], [5.722743, 10.415609, 23.540763], [5.771744, 10.216654, 12.616057], [9.072645, 7.42262, 18.084599], [9.940436, 5.028812, 19.730647], [7.505013, 5.464271, 16.444074], [7.479012, 5.558814, 21.819344], [9.973666, 4.932948, 14.379523], [9.042112, 7.516541, 23.54009], [9.106362, 7.303792, 12.634476], [1.732528, 8.879137, 18.097644], [2.603371, 6.481712, 19.73283], [11.524082, 6.917628, 16.439416], [11.493518, 7.009308, 21.819095], [2.626581, 6.391109, 14.353187], [1.706652, 8.965568, 23.539706], [1.764405, 8.77117, 12.611632], [5.051572, 5.971056, 18.086534], [5.926193, 3.577623, 19.730656], [3.491535, 4.018441, 16.445655], [3.460431, 4.109905, 21.816445], [5.958598, 3.481857, 14.363159], [5.025737, 6.066025, 23.539209], [5.089159, 5.879561, 12.642019], [8.378309, 3.064624, 18.090799], [9.24447, 0.681113, 19.731111], [6.81545, 1.110519, 16.434942], [6.783689, 1.209842, 21.817446], [9.278961, 0.578021, 14.344625], [8.345627, 3.16932, 23.538675], [8.402842, 2.987425, 12.639135], [1.039966, 4.516657, 18.083091], [1.908933, 2.128882, 19.731656], [10.837402, 2.555241, 16.443927], [10.798713, 2.662056, 21.81918], [1.951196, 2.022276, 14.365354], [1.009428, 4.617361, 23.538617], [1.063787, 4.412244, 12.64748], [4.359046, 1.624218, 18.086218], [7.316876, 12.274888, 19.732163], [4.888153, 12.702585, 16.438817], [4.85638, 12.806971, 21.819655], [7.352125, 12.17036, 14.337188], [4.329145, 1.720157, 23.537647], [4.402968, 1.520387, 12.625114], [0.347161, 0.165835, 18.075604], [3.302522, 10.822635, 19.731333], [12.21626, 11.263354, 16.437855], [12.19448, 11.355119, 21.820079], [3.332373, 10.723466, 14.346666], [0.312873, 0.272428, 23.53927], [0.39057, 0.078283, 12.625033]]}}, "notes_on_the_results": {"warnings": ["One barrier is too near zero for this method to settle the type of alignment."]}, "run_times": ["HSE06 bands of a free sheet in our DFT code, on 12×12 k-points (7 atoms): 44 s on 16 vCPUs (Intel Xeon).", "HSE06 bands of a free sheet with spin–orbit coupling in our DFT code, on 12×12 k-points (7 atoms): 2,138 s on 16 vCPUs (Intel Xeon).", "r²SCAN bands of a free sheet with spin–orbit coupling in our DFT code, on 24×24 k-points (7 atoms): 29 s on 16 vCPUs (Intel Xeon).", "relaxation in r²SCAN+rVV10, in our DFT code (103 atoms): 115 s on 16 vCPUs (AMD EPYC).", "single point in r²SCAN+rVV10, in our DFT code, 3 runs (40 to 103 atoms): 15 to 37 s each on 16 vCPUs (AMD EPYC)."]}